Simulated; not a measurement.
{"formula": "CuHg2GaSe4", "space_group": "I-4", "property": "barrier to an atom's migration", "of": {"atom": "Cu", "mechanism": "vacancy", "path": "the easiest that leads in all three directions"}, "method": {"name": "r²SCAN+rVV10 in a supercell, on paths from nudged elastic bands in the learned potential PET-MAD", "program": "The DFT code, with UPET 0.3.1 and ASE 3.30 for the paths", "known_error": "For vacancies in eight pure metals in our tests, plain r²SCAN missed measured barriers by 0.12 eV on average."}, "notes": ["The barrier is the least energy, above the lowest form of one isolated vacancy, at which the hops that were found join into one network in three directions. The energy to make the vacancy, its binding to other defects, and zero-point motion are left out.", "The supercell has 64 atoms and repeats every 11.8 Å, with the crystal's lattice held. The vacancy is neutral, since the crystal comes out as a metal. If the real one has a gap, its vacancy may be charged, and have another barrier.", "The potential's own figures, the neighbours at the saddle and the size corrections come from structures that the learned potential PET-MAD relaxed and DFT didn't. The potential was trained on r²SCAN.", "Each energy has its own size correction, for the strain between the defect and its periodic copies, which the potential finds in a cell of 320 atoms.", "The search follows a limited number of forms and hops, and can miss a lower path.", "Fixed settings of the search for hops, unless a run says otherwise: BFGS relaxes the defect's forms to 0.015 eV/Å or for 150 steps, whichever comes first. Each hop is first relaxed halfway along, in up to 5 of the roomiest ways past the atoms in between. Only hops that may bear on a barrier, and a few more, get a band, by one of those ways. Another way gets one only if its middle lies below that band's top, so a lower way can be missed. A band starts with 5 to 9 images between its ends, and has springs of 1 eV/Å² and the improved tangent. FIRE moves it to 0.3 eV/Å or for 25 steps, and then, with its top image climbing and looser limits for the others, to 0.04 eV/Å or for 80 steps. A band that passes a resting place is split there. A top image that hasn't settled is then moved on its own, by BFGS. A hop is given up if its ends relax to other places, if over 0.12 eV/Å is left on its top image, or if an atom jumps over 2.2 Å between images. In a larger cell BFGS relaxes each form and saddle to 0.01 eV/Å or for 110 steps, with a saddle kept from moving along its unstable mode, or along its band if none is found. It counts as lost there if its fastest atom's distance to one of its 4 nearest neighbours changes by over 0.3 Å. Any band still running 120 minutes into the search is stopped, and so is any relaxation at 180 minutes.", "Fixed settings of the denser bands in PET-MAD: up to 12 hops that still have no saddle, and may decide the easiest path or the barrier that was asked for, get such bands from two starts, and keep the lower. Those have 7 to 35 images between their ends, whatever number the run has set, and springs of 5 eV/Å². FIRE moves them whole for up to 250 steps, and only then do their top images climb, by BFGS. They are given up 220 minutes into the search, and in this potential the search's other two limits on time are 180 minutes longer than usual.", "Fixed settings of DFT's correction of a hop: it takes up to 10 quasi-Newton steps, which start from the potential's force constants and move no atom over 0.2 Å. They end once the next is predicted to change the energy by under 0.02 eV, or 0.06 after the last that is allowed, and that change is added. A saddle whose first forces reach 0.15 eV/Å (rms) is also tested by a step off it, if any step is left.", "The values leave out spin–orbit coupling.", "The remaining notes are on the crystal's structure and ground state.", "r²SCAN+rVV10 puts Cu's and Ag's filled d levels too high, so such a compound's gap is typically 0.6 to 1.1 eV too narrow, and can close."], "caution": "Some of these results are doubtful; see the notes after them.", "structure": {"cell": {"a": 5.9, "c": 11.474}, "sites": [["Cu", "2a", 0, 0, 0], ["Hg", "2b", 0, 0, 0.5], ["Hg", "2c", 0, 0.5, 0.25], ["Ga", "2d", 0, 0.5, 0.75], ["Se", "8g", 0.2115, 0.2487, 0.8768]], "relaxed_in": "r²SCAN+rVV10", "starting_structure": "a calculated one from the Alexandria database"}, "values": {"barrier_in_all_three_directions_by_its_own_sites_alone_eV": 1.26, "hops_calculated_in_DFT": [{"between": "two Cu sites", "length_Å": 7.09, "direction": "along ⟨111⟩", "saddle_above_the_lowest_form_eV": 1.26}], "neighbours_of_the_moving_atom": {"at_the_limiting_saddle": "3 Se at 2.42 to 2.83 Å and 2 Hg at 2.61 to 2.90 Å", "nearest_other_atom_there": "Se at 2.88 Å", "nearest_Se_there_had_they_not_moved": "2.45 to 2.97 Å", "nearest_Se_when_it_is_on_its_lattice_site": "4 at 2.39 Å"}, "size_correction_in_the_barrier_eV": -0.06, "by_the_learned_potential_alone": {"barrier_in_all_three_directions_by_its_own_sites_alone_eV": 1.26, "energies_along_the_limiting_hop_without_size_correction_eV": [0.0, 0.01, 0.03, 0.07, 0.15, 0.17, 0.13, 0.03, 0.0, 0.0, 0.06, 0.25, 0.56, 0.91, 1.1, 1.08, 1.11, 1.23, 1.33, 1.25, 1.14, 1.04, 0.98, 0.97, 0.98, 0.97, 0.98, 0.99, 0.91, 0.84, 0.86, 0.92, 0.74, 0.44, 0.19, 0.04, 0.0], "limiting_hop_bows_by_Å": 2.4}}, "ground_state": {"method": "r²SCAN+rVV10", "program": "dft", "energy_above_hull_meV_per_atom": 10, "magnetic_order": "none"}, "notes_on_the_results": {"notes": ["Only hops between Cu's own sites were tried, and the limiting one is 7.09 Å long, while Ga has like sites 4.11 Å from them. A path by way of those is probably lower, so this needn't be Cu's real barrier. In three zinc-blende alloys, an ion's barrier by such long hops was 1.7 to 2.3 times that by short ones, at a composition where it had most of the sites.", "For the vacancy and the saddle, DFT's energy is that of a structure which the potential relaxed and DFT didn't, since DFT's forces on it were already small. As the potential relaxes it, the path of the 1.26 eV hop bows 2.4 Å, so there may be other ways between its ends, which weren't followed.", "In the potential, and before any correction for the cell's size, the limiting hop has a resting place on the way, 1.33 eV below the saddle.", "On the potential's vacancy and saddle, r²SCAN+rVV10 found forces of 0.03 eV/Å (rms), for which the change from relaxing, under 0.02 eV, was only estimated.", "Of 3 candidate hops, the potential has a finished band for each. With no correction for the cell's size, it has the limiting hop's top at 1.33 eV. The lowest hops that this calculation left to the potential are one of 8.34 Å along ⟨110⟩, with its top at 1.16 eV; one of 5.90 Å along a, at 1.33 eV.", "The easiest path, which crosses the crystal in the ab plane, takes 1.12 eV, by a calculation that rests partly on structures which only the potential relaxed. The 1.12 eV is by Cu's own sites alone, and a path by way of Ga's is probably lower.", "To the potential this lattice is squeezed, with a mean pressure of 1.1 GPa, which can shift its own values.", "In the supercell the potential has 1.16 eV for the saddle that limits its own easiest path, and on the same structures, with no atom moved, a second potential, PET-OMat, has 1.05 eV."]}, "run_times": {"this_property": ["The learned potential PET-MAD, relaxations and nudged elastic bands for a vacancy's hops, then single points of the smaller cell in PET-OMat (63 atoms, at least 3 paths, minima and saddles relaxed again with 319 atoms): 76 min on 16 vCPUs (AMD EPYC).", "The learned potential PET-MAD, finite-difference Hessian to precondition DFT's steps, 2 runs (63 atoms): 54 s each on 4 vCPUs (AMD EPYC).", "r²SCAN+rVV10 single point, 2 runs (63 atoms, 32 k-points): 2.4 to 3.2 min each on 16 vCPUs (Intel Xeon).", "Together these used 22 vCPU-hours."]}}